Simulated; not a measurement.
{"formula": "Ba2Au4Ga3Bi", "space_group": "P-4m2", "property": "orbital make-up of the electronic states", "method": {"name": "r²SCAN, with Löwdin's projections of the states", "program": "our DFT code", "known_error": "In our tests on 61 crystals, our DFT code and VASP agreed within 0.05 eV on a centre and 1 point on a share nine times in ten, but another choice of orbitals often changes a share by 10 to 60% of itself, and typically moves a centre by 0.1 eV, or by 0.3 for an early metal's d and 0.7 for a metal's p."}, "notes": ["Our DFT code projects the states on free atoms' orbitals, made orthogonal by Löwdin's method, and our own script averages over energy, so counts and shares are approximate.", "A shell's centre is the mean energy of the middle 80% of its filled states, over all its element's atoms, and its marks are the means around their 10% and 90% points. Its count includes its share of the bonds, so a formally empty shell has one too.", "Energies are from the Fermi level, and states are counted down to −12 eV, or −17 for Ba 5p, Ga 4s, Ga 4p, Bi 6s and Bi 6p. A shell may have gaps between its marks, so its centre is a mean and needn't be a level. Weight in a distant band can pull a mark far out, and the centre too.", "Densities of states are of both spins, and are converged to about 5%, except beside narrow peaks and in dips. Those at the Fermi level are averaged over about 0.1 eV, so beside a steep edge they take in its tail.", "The rest of the states lies in shells that aren't named, such as most elements' outer s, or in no orbital, as between the atoms. Most metals' empty p shells aren't projected on, so their neighbours' counts and shares take in part of that weight.", "The empty d shell of Ba is projected on for the shares, and not for the counts.", "The d shell of Ba is wide enough to take in part of the neighbours' states, so its weight at the Fermi level can be too high.", "These states are calculated without spin–orbit coupling, which would split Au 5d, Ba 5p and Bi 6p."], "structure": {"cell": {"a": 4.823, "c": 10.538}, "sites": [["Ba", "2g", 0, 0.5, 0.242], ["Au", "1a", 0, 0, 0], ["Au", "1b", 0.5, 0.5, 0], ["Au", "2g", 0, 0.5, 0.6538], ["Ga", "1c", 0.5, 0.5, 0.5], ["Ga", "2g", 0, 0.5, 0.8964], ["Bi", "1d", 0, 0, 0.5]], "relaxed_in": "r²SCAN", "starting_structure": "a calculated one from the Alexandria database"}, "values": {"filled_shells": {"Ba 5p": {"electrons_per_atom": 6.0, "centre_eV": -13.84, "lower_mark_eV": -14.0, "upper_mark_eV": -13.1}, "Au 5d": {"electrons_per_atom": 9.7, "centre_eV": -4.87, "lower_mark_eV": -5.8, "upper_mark_eV": -3.8}, "Ga 4s": {"electrons_per_atom": 1.6, "centre_eV": -6.13, "lower_mark_eV": -8.5, "upper_mark_eV": -1.6}, "Ga 4p": {"electrons_per_atom": 2.4, "centre_eV": -2.98, "lower_mark_eV": -7.2, "upper_mark_eV": -0.4}, "Bi 6s": {"electrons_per_atom": 1.8, "centre_eV": -11.03, "lower_mark_eV": -12.2, "upper_mark_eV": -4.7}, "Bi 6p": {"electrons_per_atom": 3.7, "centre_eV": -2.96, "lower_mark_eV": -6.4, "upper_mark_eV": -0.7}}, "states_at_the_fermi_level_per_eV_per_atom": 0.52, "mean_states_per_eV_per_atom_in_ranges_from_the_fermi_level": {"−1.5 to 0 eV": 0.4, "−0.3 to 0 eV": 0.37, "0 to 0.3 eV": 0.52, "0 to 1.5 eV": 0.43}, "shares_at_the_fermi_level_percent": {"Ga 4p": 43, "Ba 5d": 24, "Au 5d": 8, "Bi 6p": 6, "Ga 4s": 5, "Bi 6s": 2, "the rest": 12}, "states_at_the_fermi_level_per_eV_per_atom_of_its_element": {"Ba 5d": 0.61, "Au 5d": 0.11, "Ga 4s": 0.078, "Ga 4p": 0.75, "Bi 6s": 0.091, "Bi 6p": 0.33}}, "ground_state": {"method": "r²SCAN", "program": "our DFT code", "energy_above_hull_meV_per_atom": 52, "magnetic_order": "none"}, "notes_on_the_results": {"notes": ["Within 1.5 eV of the Fermi level the density of states, per eV and atom and averaged over about 0.1 eV, is highest (0.56) at +0.05 eV. Within 1.5 eV of the Fermi level it is lowest (0.31) at +0.95 eV."]}, "run_times": {"this_property": ["Our DFT code, r²SCAN single point with density of states, 2 runs (10 atoms, 256 k-points, 1,372-point k-mesh for the density of states): 45 to 49 s each on 16 vCPUs (AMD EPYC).", "Of these, the runs added for the analysis of the shells (methods run: r²SCAN) used 13 vCPU-minutes.", "Of these, the runs added for the analysis of the Fermi level (methods run: r²SCAN) used 12 vCPU-minutes.", "A calculation may also rest on runs that weren't added for it."]}}